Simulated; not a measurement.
{"formula": "Sr12Pd6In", "space_group": "Im-3", "property": "relaxed structure and formation energy", "method": {"name": "r²SCAN", "program": "dft", "known_error": "On alloys and other crystals with few anions or none in our tests, it missed measured formation enthalpies by 0.05 eV per atom and volumes by 1.5% on average. Its competing phases and elements may have used any of our builds. Put on one zero, their energies agreed within 0.13 meV per atom in nine of ten, but about one magnetic run in fifty ended in another state."}, "notes": ["A learned potential took the relaxation's first steps, and DFT finished it. No distortion of lower symmetry was looked for, except any that an order of spins or orbitals brings, so the crystal may be unstable against one.", "The hull is built from a list of measured and predicted phases of these elements, in the same method. Most of those were relaxed by a learned potential and then loosely by DFT, which in a few left the potential's cell as it was.", "In our tests the cohesive energies of 22 transition metals missed by 0.4 eV per atom on average, and a compound carries its elements' errors in proportion.", "The states at the Fermi level are averaged over about 0.1 eV.", "The formation energy is relative to fcc Sr (ferromagnetic in r²SCAN, unlike the real metal; the moments lower that metal by about 8 meV per Sr atom), fcc Pd (ferromagnetic in r²SCAN, unlike the real metal; the moments lower that metal by about 10 meV per Pd atom) and tetragonal In.", "Our list of phases has no other structure of this formula, so none was compared.", "r²SCAN can give a metal moments that are too large, or that the real one lacks, and can choose the wrong order."], "structure": {"cell": {"a": 10.966}, "sites": [["Sr", "24g", 0, 0.1803, 0.3091], ["Pd", "12e", 0.1218, 0, 0.5], ["In", "2a", 0, 0, 0]], "relaxed_in": "r²SCAN", "before_relaxation": {"source": "a calculated one from the Alexandria database", "space_group": "Im-3", "cell": {"a": 11.024}, "sites": [["Sr", "24g", 0, 0.1802, 0.3089], ["Pd", "12e", 0.1233, 0, 0.5], ["In", "2a", 0, 0, 0]]}}, "values": {"formation_energy_eV_per_atom": -0.453, "energy_above_hull_meV_per_atom": 56, "cohesive_energy_eV_per_atom": 3.01, "band_gap_eV": 0.0, "states_at_fermi_level_per_eV_per_atom": 0.51, "unenhanced_sommerfeld_coefficient_mJ_per_K2_per_mol_of_atoms": 1.2, "density_g_per_cm3": 4.54, "volume_Å3_per_atom": 34.71, "magnetic_order": "ferromagnetic", "kind_of_order_is_decided_in_this_method": true, "net_moment_μB_per_formula_unit": 2.71, "dimensions_of_bonding": 3, "is_polar": false, "nearest_neighbours_Å": {"Pd–Pd": 2.67, "Sr–Pd": 3.02, "Sr–In": 3.92}, "neighbours": {"Sr": "3 Pd (1 at 3.02 and 2 at 3.17 Å) and 1 In at 3.92 Å", "Pd": "1 Pd at 2.67 Å and 6 Sr (2 at 3.02 and 4 at 3.17 Å)", "In": "12 Sr at 3.92 Å [icosahedron]"}, "shortest_distances_of_other_pairs_Å": {"Sr–Sr": 3.95}, "lowest_mixture_of_other_formulas": [{"formula": "Sr5Pd2In", "space_group": "I4/mcm", "share_of_atoms": 0.421, "formation_energy_eV_per_atom": -0.525, "structure_is_from": "Alexandria"}, {"formula": "Sr3Pd2", "space_group": "R-3", "share_of_atoms": 0.368, "formation_energy_eV_per_atom": -0.538, "structure_is_by_analogy": true}, {"formula": "Sr7Pd3", "space_group": "Pnma", "share_of_atoms": 0.21, "formation_energy_eV_per_atom": -0.425, "structure_is_by_analogy": true}], "energy_above_that_mixture_meV_per_atom": 56}, "run_times": {"relaxation_and_ground_state": ["The learned potential PET-MAD, first guess at the structure, which DFT may not use (19 atoms): 9 s on 4 vCPUs (AMD EPYC).", "r²SCAN single point, 2 runs (19 atoms): 21 s (4×4×4 k-mesh, light settings) and 36 s (3×3×3 k-mesh, spin-polarised) on 4 vCPUs (Intel Xeon).", "r²SCAN single point, 3 runs (spin-polarised, light settings): from 22 s (19 atoms, 4×4×4 k-mesh) to 1.9 min (38 atoms, 32 k-points) on 16 vCPUs (Intel Xeon), summing to 3.6 min.", "r²SCAN relaxation, 4 runs (19 atoms): from 17 s (4×4×4 k-mesh, 6 steps) to 60 s (6×6×6 k-mesh, spin-polarised, 2 steps) on 16 vCPUs (Intel Xeon), summing to 2.5 min.", "r²SCAN single point with band energies (19 atoms, 6×6×6 k-mesh, bands at 38 k-points, spin-polarised): 2.5 min on 16 vCPUs (Intel Xeon).", "Together these used 2.4 vCPU-hours."]}}